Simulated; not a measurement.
{"formula": "YScCu2", "space_group": "P4/mmm", "property": "electric field gradients and quadrupole couplings", "method": {"name": "r²SCAN", "program": "dft", "known_error": "In our tests on 74 crystals, 83 quadrupole couplings of various elements lay typically 10% from the measured ones, and within 25% four times in five, though small ones can be far off."}, "notes": ["The gradients are for atoms at rest. Vzz is the tensor's principal value of largest size. A coupling is the size of eQVzz/h, for the isotope's tabulated quadrupole moment Q (Stone, IAEA, INDC(NDS)-0833, 2021)."], "caution": "Some of these results are doubtful; see the notes after them.", "values": {"sites": {"Y": {"Vzz_1e21_V_per_m2": -4.09, "asymmetry": 0.0}, "Sc": {"Vzz_1e21_V_per_m2": 1.53, "asymmetry": 0.0, "isotope": "45Sc", "quadrupole_coupling_size_MHz": 8.15, "highest_NQR_line_MHz": 1.75}, "Cu": {"Vzz_1e21_V_per_m2": -1.33, "asymmetry": 0.0, "Vzz_axis": "along c (towards a neighbouring Cu)", "isotope": "63Cu", "quadrupole_coupling_size_MHz": 7.08, "highest_NQR_line_MHz": 3.54}}}, "structure": {"cell": {"a": 3.344, "c": 6.717}, "sites": [["Y", "1a", 0, 0, 0], ["Sc", "1b", 0, 0, 0.5], ["Cu", "2h", 0.5, 0.5, 0.2832]], "relaxed_in": "r²SCAN", "starting_structure": "a calculated one from the Alexandria database"}, "ground_state": {"method": "r²SCAN", "program": "dft", "energy_above_hull_meV_per_atom": 18, "magnetic_order": "none"}, "notes_on_the_results": {"notes": ["By Löwdin's projections, Cu's d orbitals hold 9.69 electrons, and dxy + dx²−y² − (dxz + dyz)/2 − dz² is 0.00, with z along the axis of Vzz. These counts move charge from anions to cations, so they compare only between sites with like neighbours, and to about 0.03 electron. A positive imbalance makes Vzz more positive, but uneven p orbitals, which aren't counted, often outweigh it.", "At Y and Sc, a coarser mesh of k-points may change the gradient by up to a quarter, or by 0.04 × 10²¹ V/m² where it is small.", "The remaining notes are on the crystal's structure and ground state.", "Learned potentials relaxed some other structures of this formula and put them higher, and DFT didn't calculate them, so one may still be lower."]}, "run_times": {"this_property": ["r²SCAN single point with electric field gradients (4 atoms, 13,750 k-points): 14 s on 16 vCPUs (AMD EPYC).", "r²SCAN single point with electric field gradients (4 atoms, 5,202 k-points): 26 s on 4 vCPUs (AMD EPYC).", "r²SCAN single point (4 atoms, 2,744 k-points): 18 s on 4 vCPUs (AMD EPYC).", "Together these used 6.7 vCPU-minutes."]}}